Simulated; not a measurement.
{"material": "amorphous Ti₈₄Pb₈W₈ oxide", "nominal_atomic_percent": {"O": 66.67, "Pb": 2.67, "Ti": 28.0, "W": 2.67}, "how_its_cells_were_made": "The learned potential PET-MAD-S 1.6 cooled 6 melts of about 100 atoms (starting temperature 2800 to 3400 K) at 63 to 75 K/ps, with its pressure corrected to DFT's, to 45% of their starting temperature, and then to 300 K in a few ps. VASP, in r²SCAN+rVV10 without spin, then relaxed each glass's atoms and volume at 0 K. Springs kept the hot anions from pairing. So fast a quench leaves more disorder than a real glass has, and the composition may really crystallise or unmix.", "cell": "Number 5 of 6. One cell's values scatter about the glass's.", "atoms_in_the_cell": {"O": 67, "Pb": 2, "Ti": 28, "W": 3}, "structure": {"method": "A learned potential's quench, last relaxed in r²SCAN+rVV10 by our DFT code.", "cubic_cell_side_angstrom": 10.826, "positions_angstrom": {"O": [[3.55, 10.09, 3.93], [10.41, 3.62, 1.39], [7.03, 7.71, 1.73], [9.72, 3.69, 4.06], [9.78, 1.76, 10.21], [1.7, 1.83, 2.19], [6.1, 5.04, 1.47], [6.0, 8.27, 7.59], [6.12, 6.09, 6.13], [0.02, 1.41, 4.22], [5.42, 0.48, 5.51], [3.58, 1.67, 7.06], [10.22, 9.3, 8.62], [10.2, 0.63, 1.99], [3.61, 6.37, 0.93], [0.48, 9.21, 3.74], [2.16, 9.49, 8.55], [4.56, 8.4, 2.14], [5.98, 10.68, 2.81], [8.34, 4.8, 0.12], [9.76, 8.27, 1.49], [5.83, 8.62, 4.72], [3.05, 7.79, 5.27], [3.03, 4.13, 7.95], [0.01, 6.36, 4.65], [0.06, 1.01, 7.96], [8.26, 0.27, 8.34], [7.82, 8.67, 9.65], [10.58, 4.36, 9.28], [2.28, 6.9, 3.13], [1.89, 0.97, 10.16], [7.94, 6.01, 8.43], [3.19, 2.01, 4.52], [0.31, 9.9, 10.8], [5.03, 6.25, 3.55], [8.47, 10.34, 0.36], [4.28, 1.41, 1.55], [3.31, 6.95, 7.9], [5.68, 7.02, 10.32], [1.74, 0.14, 5.9], [8.44, 9.64, 3.54], [7.89, 1.35, 4.31], [1.12, 3.0, 6.13], [9.95, 10.47, 5.73], [5.42, 10.06, 0.14], [0.93, 8.13, 6.42], [0.97, 5.83, 0.82], [8.71, 4.91, 6.13], [7.88, 3.2, 8.43], [10.0, 6.93, 10.08], [8.67, 7.95, 6.86], [3.9, 9.78, 6.67], [6.59, 3.44, 5.93], [1.64, 4.25, 3.18], [5.63, 0.2, 8.56], [8.99, 5.83, 2.45], [3.98, 4.62, 5.71], [7.37, 9.87, 6.16], [7.89, 2.71, 1.87], [7.11, 1.46, 10.6], [2.64, 10.14, 1.43], [8.15, 7.1, 4.43], [9.3, 2.23, 6.48], [7.4, 4.49, 3.83], [5.59, 4.85, 8.38], [4.9, 3.5, 3.45], [3.22, 3.96, 1.29]], "Pb": [[10.28, 6.29, 7.77], [3.99, 1.94, 9.39]], "Ti": [[10.09, 10.54, 3.72], [1.33, 0.37, 1.01], [9.12, 1.87, 8.46], [9.1, 9.72, 7.15], [6.94, 10.63, 10.04], [7.05, 7.68, 5.85], [6.83, 7.35, 8.98], [6.88, 10.64, 4.3], [8.22, 2.94, 5.11], [2.88, 3.18, 6.37], [0.3, 2.98, 2.87], [9.63, 8.71, 10.52], [0.2, 1.41, 6.07], [8.8, 1.29, 0.78], [8.48, 7.86, 2.65], [5.4, 6.88, 1.24], [4.53, 10.33, 1.66], [5.7, 10.12, 7.06], [5.6, 4.66, 4.54], [4.2, 5.44, 7.41], [10.21, 5.09, 10.75], [1.2, 7.74, 4.6], [0.85, 10.53, 9.1], [7.2, 4.56, 7.48], [9.26, 5.49, 4.46], [4.33, 7.88, 3.9], [3.48, 2.64, 2.51], [2.61, 8.41, 7.13]], "W": [[7.76, 4.49, 1.8], [3.44, 0.37, 5.31], [2.32, 5.55, 1.87]]}}, "density": {"method": "The volume that VASP's r²SCAN+rVV10 gave after the learned potential's quench.", "known_error": "It was 4% from the measured density (root mean square) in 45 oxide glasses and dense films.", "g_per_cm3": 4.42}, "thermal_conductivity": {"method": "Calculated by the harmonic theory of Allen and Feldman, in r²SCAN+rVV10 without spin, by our plane-wave PAW DFT code. That relaxed the cell's atoms again at its volume, to 0.003 eV/Å, and found its force constants by perturbation theory, at 500 eV and Γ. They were interpolated to 4×4×4 wavevectors, with the long-ranged forces of the Born charges. A mode's diffusivity sums its couplings to the others by the heat flux, and we gave that sum's delta function a Gaussian's standard deviation of 1.2 meV, which is four spacings of the lower half of the modes. The modes have Bose–Einstein statistics, and the structure is frozen at every temperature. Anharmonicity, the long free paths of sound waves, any electrons' heat and a film's interfaces are left out.", "known_error": "It usually reads low, and it failed its check on films. For about 55 bulk oxide glasses at room temperature, it gave a median 0.8 of the measured value, and 0.65 to 1.1 for eight in ten. About a quarter of those were measured as diffusivities, which we multiplied by our own heat capacities. For 19 oxide and nitride films the median was 0.8 too, but that range was 0.5 to 1.6, and it predicted the changes between one laboratory's films no better than assuming none. In–Zn and In–Ga–Zn oxides read 0.45 to 0.75, and no oxide of Hf or Zr could be checked. Other temperatures are nearly unchecked, and the cold values can be much lower still, as Si₃N₄'s was at 100 K.", "cautions": ["Some of these results are doubtful; see the notes after them."], "at_300_k_w_per_m_k": 0.926, "along_x_y_and_z_at_300_k_w_per_m_k": [0.914, 0.986, 0.878], "by_temperature_w_per_m_k": {"100 K": 0.432, "150 K": 0.618, "200 K": 0.754, "250 K": 0.853, "300 K": 0.926, "400 K": 1.02, "500 K": 1.08, "600 K": 1.11}, "notes_on_the_results": {"cautions": ["In this cell, some interpolated modes away from Γ are imaginary, and are left out."]}}, "dielectric_response": {"method": "Perturbation theory in r²SCAN+rVV10 by our DFT code, on a shifted 2×2×2 mesh, with the ions' part from the harmonic modes at Γ. One soft mode can dominate that part in a cell.", "known_error": "These weren't themselves checked against measurements. In 356 oxide cells both constants were a median 2% above those of a method in VASP, whose static constant erred by about 25% against measured oxides. That one was 1.6 to 1.8 times too high for five of nine films with much La or Zr, and only 0.4 to 0.6 of the four highest measured constants, those of Nb₂O₅, SrTa₂O₆, LaLuO₃ and a bismuth borate.", "electronic_dielectric_constant": 4.98, "static_dielectric_constant": 24.4, "mean_born_charges_e": {"O": -2.55, "Pb": 3.29, "Ti": 5.21, "W": 6.16}}, "run_times": ["r²SCAN+rVV10 relaxation, perturbation theory with a field and Allen–Feldman sums in our DFT code (100 atoms): 610 s on 16 vCPUs (AMD EPYC)."]}